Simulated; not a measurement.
{"formula": "Sr2ZnRhO5", "space_group": "Cmc2_1", "property": "magnetic ground state among collinear orders", "method": {"name": "r²SCAN", "program": "dft", "known_error": "On insulators without a U in our tests, it told rightly whether a magnet has a net moment or is an antiferromagnet in 124 of 135, missed measured ordered moments by 0.4 μB on average, and gave an order to 9 of 22 that really have none. Its competing phases and elements may have used one too. Put on one zero, their energies agreed within 0.13 meV per atom in nine of ten, but about one magnetic run in fifty ended in another state."}, "notes": ["The moments are spins alone, and a site's is that within a sphere whose radius is about 0.4 of its atom's shortest bond. That holds only a third to three quarters of a 4d or 5d ion's spin.", "A label such as O1 counts that element's sites, in the structure's order."], "caution": "Some of these results are doubtful; see the notes after them.", "structure": {"cell": {"a": 3.284, "b": 14.169, "c": 10.078}, "sites": [["Sr", "4a", 0, 0.1096, 0], ["Sr", "4a", 0, 0.1296, 0.3883], ["Zn", "4a", 0, 0.4575, 0.2273], ["Rh", "4a", 0, 0.2156, 0.6728], ["O", "4a", 0, 0.0712, 0.6399], ["O", "4a", 0, 0.2804, 0.0493], ["O", "4a", 0, 0.2997, 0.2965], ["O", "4a", 0, 0.3548, 0.6886], ["O", "4a", 0, 0.499, 0.4036]], "relaxed_in": "r²SCAN", "starting_structure": "a calculated one from the Alexandria database"}, "values": {"magnetic_order": "ferromagnetic", "kind_of_order_is_decided_in_this_method": false, "net_moment_μB_per_formula_unit": 1.0, "magnetisation_T": 0.099, "site_moments_μB": {"Rh": 0.49, "O1": 0.03, "O2": 0.08, "O3": 0.09, "O4": 0.12, "O5": 0.04}, "list_of_orders": [{"order": "parallel spins", "energy_meV_per_magnetic_atom": 0}, {"order": "spins opposed in none of the Rh–Rh pairs at 3.28 Å, half at 5.37 Å and none at 7.27 Å", "energy_meV_per_magnetic_atom": 0.8}, {"order": "spins opposed in none of the Rh–Rh pairs at 3.28 Å, none at 5.37 Å and all at 7.27 Å", "energy_meV_per_magnetic_atom": 1.0}, {"order": "spins opposed in none of the Rh–Rh pairs at 3.28 Å, half at 5.37 Å and all at 7.27 Å", "energy_meV_per_magnetic_atom": 1.4}, {"order": "spins opposed in all of the Rh–Rh pairs at 3.28 Å, half at 5.37 Å and half at 7.27 Å (0.4 μB on Rh)", "energy_meV_per_magnetic_atom": 29}]}, "ground_state": {"method": "r²SCAN", "program": "dft", "energy_above_hull_meV_per_atom": 57}, "notes_on_the_results": {"notes": ["By their coarse meshes of k-points, the list's energies can be several meV off.", "The magnetic order is undecided, since the lowest states are too close to rank with confidence. One of them has opposed spins and no net moment, and the values are for another.", "This is the lowest state found from ten collinear starts. The list's distances and energies, per Rh, are from rougher runs with fewer k-points, on the structure to which parallel spins first relaxed. With the two compared states relaxed and with the full k-points, the best other state (spins opposed in none of the pairs at 3.28 Å, all at 5.37 Å and none at 7.27 Å) lies within 0.1 meV per Rh of it. The gap depends on the order: in r²SCAN and on the same k-points, another state, with opposed spins and no net moment, has a gap that is 0.06 eV wider. The list leaves out further states, from +1.6 up.", "Parallel spins gain 15.6 meV per Rh by a distortion that changes the crystal's symmetry, to which an opposed order led, and the comparison allows for that.", "A distortion to a lower symmetry strains the crystal by up to 0.5% and shifts atoms by up to 0.03 Å, which is averaged out in the structure that is given. Before that averaging, Rh has 6 O at 1.98 to 2.11 Å.", "Without a U, the gap in r²SCAN of a compound with moments on an open d shell can be several times too narrow.", "The ground state leaves out spin–orbit coupling, which is strong on Rh, and can change or remove the moments, and with them the order and any gap."]}}